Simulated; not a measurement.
{"formula": "ZnMnCr4Te8", "space_group": "F-43m", "property": "lattice thermal conductivity", "of": {"temperature_K": 600}, "method": {"name": "the phonons' Boltzmann equation with three-phonon, four-phonon and isotope scattering but none by electrons or spins, and wave-like tunnelling between branches, on forces from r²SCAN+rVV10", "program": "The DFT code, phono3py 4.13 and FourPhonon 1.3, with our own scripts for the force constants", "known_error": "In our test of r²SCAN near 300 K on 44 crystals that are bonded in three dimensions, it lay typically 13% above single crystals' measured values and 50% above polycrystals', and one in ten was off by a factor of 2. None of those was a metal or a magnet, or held hydrogen."}, "notes": ["The crystal is taken as perfectly ordered, and any mixing of its elements on one kind of site, as in a solid solution, would usually lower the conductivity, and greatly if their masses differ widely.", "The conductivity is a mean over directions, for the perfect lattice as it is at 0 K, whether or not that survives to this temperature.", "The force constants were fitted to the forces in 56 randomly displaced supercells, without the long-range forces of Born charges, for which the crystal's gap in r²SCAN+rVV10 is too narrow.", "The forces are those of the ferromagnetic state that was calculated, at 0 K. Heat that the spins carry is left out, and so is their scattering of phonons. That scattering would lower the lattice's part, above all where the spins are disordered. In our test at 300 K, MnF₂, MnO and MnTe, and NiO and Fe₂O₃ with a U, came out at 0.7 to 1.4 times their measured conductivities, but Cr₂O₃ at 3.4 times.", "The strongest bonds set the cubic forces' share, which says little of a loosely held atom.", "The carriers' medians are weighted by the heat that each mode carries, and that of the free path needn't be the product of the other two. These medians follow whichever modes still carry the heat, so more scattering can raise them.", "Branches are counted from the lowest at each wavevector.", "The phonons' mesh has 729 wavevectors, and a listed mode's share of the heat is that of all its equivalent wavevectors together. The modes nearest Γ also stand for the longer waves that the mesh misses, so their shares, and those of the lowest frequencies, depend on the mesh.", "Tunnelling between branches is in the conductivity, and is left out of the shares of the heat and of the medians.", "As calculated, the crystal has no gap, or one of under 0.1 eV. Heat that electrons carry, which is most of a good metal's, is left out, and so is their scattering of phonons.", "An element's sites are numbered in the order in which the structure lists them.", "The heat capacity and the diffusivity too are the vibrations' alone.", "Wavevectors q are in the reciprocal axes of the conventional cell.", "The values leave out spin–orbit coupling.", "The remaining notes are on the crystal's structure and ground state.", "r²SCAN+rVV10 can choose the wrong magnetic order, or give one to a crystal that really has none."], "caution": "The crystal's structure or ground state is in some doubt; see the notes after the results.", "values": {"conductivity_W_per_m_K": 3.9, "isotopically_pure_conductivity_W_per_m_K": 4.0, "conductivity_in_100_nm_grains_W_per_m_K": 2.3, "frequency_below_which_heat_is_carried_in_100_nm_grains_cm-1": {"50%": 44, "90%": 84}, "percent_of_heat_by_the_lowest_three_branches_in_100_nm_grains": 72, "lattice_thermal_diffusivity_mm2_per_s": 2.5, "isochoric_heat_capacity_MJ_per_m3_K": 1.55, "heat_carriers": {"median_free_path_nm": 56, "median_speed_km_per_s": 1.9, "median_lifetime_ps": 28, "percent_of_heat_capacity_that_carries_half_the_heat": 0.87}, "frequency_below_which_heat_is_carried_cm-1": {"50%": 37, "90%": 74}, "percent_of_heat_by_frequency_cm-1": {"0 to 20": 14, "20 to 30": 24, "30 to 40": 17, "40 to 50": 20, "50 to 60": 8, "60 to 70": 4, "70 to 80": 6, "80 to 90": 4, "over 90": 4}, "percent_of_heat_by_branch": {"1": 24, "2": 31, "3": 28, "4": 1, "5": 3, "6": 4, "7 to 42": 9}, "modes_that_carry_the_most_heat": [{"branch": 3, "at": "q = (1/9, 1/9, 1/9)", "equivalent_wavevectors": 8, "frequency_cm-1": 23, "speed_km_per_s": 4.0, "lifetime_ps": 84, "percent_of_heat": 7.8}, {"branch": 3, "at": "q = (1/3, 1/9, 1/9)", "equivalent_wavevectors": 24, "frequency_cm-1": 41, "speed_km_per_s": 3.5, "lifetime_ps": 32, "percent_of_heat": 5.0}, {"branch": 2, "at": "q = (2/9, 0, 0)", "equivalent_wavevectors": 6, "frequency_cm-1": 14, "speed_km_per_s": 2.1, "lifetime_ps": 190, "percent_of_heat": 3.6}, {"branch": 1, "at": "q = (2/9, 0, 0)", "equivalent_wavevectors": 6, "frequency_cm-1": 14, "speed_km_per_s": 2.1, "lifetime_ps": 190, "percent_of_heat": 3.6}, {"branch": 3, "at": "q = (2/9, 2/9, 0)", "equivalent_wavevectors": 12, "frequency_cm-1": 35, "speed_km_per_s": 3.6, "lifetime_ps": 37, "percent_of_heat": 3.3}, {"branch": 2, "at": "q = (2/9, 2/9, 0)", "equivalent_wavevectors": 12, "frequency_cm-1": 20, "speed_km_per_s": 2.1, "lifetime_ps": 97, "percent_of_heat": 3.1}, {"branch": 3, "at": "q = (2/9, 0, 0)", "equivalent_wavevectors": 6, "frequency_cm-1": 24, "speed_km_per_s": 3.6, "lifetime_ps": 54, "percent_of_heat": 2.9}, {"branch": 1, "at": "q = (1/9, 1/9, 1/9)", "equivalent_wavevectors": 8, "frequency_cm-1": 11, "speed_km_per_s": 1.9, "lifetime_ps": 130, "percent_of_heat": 2.7}], "heat_capacity_weighted_anharmonic_linewidth_percent_of_frequency": 2.2, "that_linewidth_without_four_phonon_scattering_percent": 0.9, "cubic_forces_at_classical_thermal_displacements_percent_of_harmonic": 26, "four_phonon_percent_of_heat_carrying_phonons_scattering": 12, "tunnelling_percent_of_conductivity": 4}, "structure": {"cell": {"a": 11.404}, "sites": [["Zn", "4a", 0, 0, 0], ["Mn", "4c", 0.25, 0.25, 0.25], ["Cr", "16e", 0.6251, 0.6251, 0.6251], ["Te", "16e", 0.3852, 0.3852, 0.3852], ["Te", "16e", 0.8658, 0.8658, 0.8658]], "relaxed_in": "r²SCAN+rVV10", "starting_structure": "a guess, made by putting other elements into another crystal's structure, and relaxing or resizing it with learned potentials"}, "ground_state": {"method": "r²SCAN+rVV10", "program": "dft", "energy_above_hull_meV_per_atom": 0, "magnetic_order": "ferromagnetic"}, "notes_on_the_results": {"notes": ["The conductivity would be 15% higher without four-phonon scattering, and 1% lower in the relaxation-time approximation.", "Our own correction for the longest sound waves, which phono3py's mesh samples poorly, gives 12% of the conductivity.", "The grains' walls are taken to scatter every phonon. The conductivity in grains includes 0.14 W/(m K) of tunnelling, which was calculated again with the walls' scattering added to the modes' widths.", "Tunnelling isn't calculated again for the mean values without four-phonon scattering and with one isotope of each element, but is held at 0.14 W/(m K).", "By the fitted force constants, the lowest optical mode at Γ is 69 cm⁻¹, with 83% of its kinetic energy on Te (46% on Te1 and 37% on Te2) and 17% on Cr; and the lowest mode of the waves that double the cell, at L, is 38 cm⁻¹, moving the atoms mostly across the wavevector, with 79% of its kinetic energy on Te (42% on Te1 and 37% on Te2) and 16% on Cr. Under 40 cm⁻¹ the fit can be off by tens of cm⁻¹, and can hide a weak instability. A mode can be low because its atoms are heavy, so these shares needn't show which atom is held most loosely.", "A separate calculation of its harmonic spectrum, by frozen waves, found no imaginary mode at its own wavevectors.", "The remaining notes are on the crystal's structure and ground state.", "The gap depends on the magnetic order: on the k-points of the final runs in r²SCAN+rVV10, an order with opposed spins at +14.5 meV per Mn or Cr atom has a gap about 0.4 eV wider than the given order's.", "Calculated moments can open a gap as narrow as this crystal's in one that is really a metal, as r²SCAN's do in TaSe₂, though a real gap may also be wider."]}, "run_times": {"this_property": ["Drawing of randomly displaced supercells: 1 s on 4 vCPUs (AMD EPYC).", "r²SCAN+rVV10 single point, 60 runs (spin-polarised): from 51 s (42 atoms, 18 k-points) to 3.4 min (70 atoms, 30 k-points) on 16 vCPUs (AMD EPYC), summing to 1.7 h.", "phono3py and FourPhonon, phonon Boltzmann transport with three-phonon scattering and randomly sampled four-phonon processes, after a fit of force constants to given forces (14 atoms, 729 three-phonon q-points): 89 s on 16 vCPUs (AMD EPYC).", "Together these used 28 vCPU-hours."]}}